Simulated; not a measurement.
{"formula": "HfCrMn", "space_group": "Imma", "property": "electric field gradients and quadrupole couplings", "method": {"name": "r²SCAN", "program": "dft", "known_error": "In our tests on 74 crystals, none a known magnet or with a U, 83 quadrupole couplings lay typically 10% from the measured ones, but small ones can be far off, and in four salts with nearly degenerate d orbitals Fe's Mössbauer splittings were mostly 1.6 to 3 times too large."}, "notes": ["The gradients are for atoms at rest. Vzz is the tensor's principal value of largest size. A coupling is the size of eQVzz/h, for the isotope's tabulated quadrupole moment Q (Stone, IAEA, INDC(NDS)-0833, 2021).", "Spin–orbit coupling is left out, which can move the gradients at and beside Hf. In our tests it moved some heavy elements' by next to nothing, and Bi's in Bi₂Se₃ by over half.", "The gradients are those of the magnetic state, whose order, uneven filling of the orbitals or slight distortion can give a site a gradient or an asymmetry that the structure's symmetry forbids. Where it makes a site's atoms differ, the largest is given. An NQR line leaves out the hyperfine field of that order, which would split it.", "The remaining notes are on the crystal's structure and ground state.", "r²SCAN puts the magnetic metals Cr, Fe and Co too low in energy beside many of their compounds, so one that has been made can seem unstable, most of all where that element is among its competing phases.", "r²SCAN can give a metal moments that are too large, or that the real one lacks, and can choose the wrong order.", "r²SCAN's large moments on Cr made several metals' volumes over 5% too large in our tests."], "caution": "Some of these results are doubtful; see the notes after them.", "values": {"sites": {"Hf": {"Vzz_1e21_V_per_m2": 2.85, "asymmetry": 0.57, "isotope": "177Hf", "quadrupole_coupling_size_MHz": 232, "highest_NQR_line_MHz": 48.1}, "Cr": {"Vzz_1e21_V_per_m2": -1.71, "asymmetry": 0.07, "isotope": "53Cr", "quadrupole_coupling_size_MHz": 6.19, "highest_NQR_line_MHz": 3.1}, "Mn": {"Vzz_1e21_V_per_m2": -1.4, "asymmetry": 0.37, "Vzz_axis": "along b (towards a neighbouring Mn)", "isotope": "55Mn", "quadrupole_coupling_size_MHz": 11.2, "highest_NQR_line_MHz": 3.27}}}, "structure": {"cell": {"a": 5.276, "b": 5.169, "c": 6.977}, "sites": [["Hf", "4e", 0, 0.25, 0.6254], ["Cr", "4c", 0.25, 0.25, 0.25], ["Mn", "4a", 0, 0, 0]], "relaxed_in": "r²SCAN", "starting_structure": "a calculated one from the Open Quantum Materials Database"}, "ground_state": {"method": "r²SCAN", "program": "dft", "energy_above_hull_meV_per_atom": 38, "magnetic_order": "ferrimagnetic"}, "notes_on_the_results": {"notes": ["By Löwdin's projections, Mn's d orbitals hold 5.72 electrons, and dxy + dx²−y² − (dxz + dyz)/2 − dz² is −0.05, with z along the axis of Vzz. These counts move charge from anions to cations, so they compare only between sites with like neighbours, and to about 0.03 electron. A positive imbalance makes Vzz more positive, but uneven p orbitals, which aren't counted, often outweigh it.", "At Hf and Cr, a coarser mesh of k-points may change the gradient by up to a quarter, or by 0.04 × 10²¹ V/m² where it is small."]}, "run_times": {"this_property": ["r²SCAN single point with electric field gradients, 2 runs (6 atoms, spin-polarised): 55 s (2,000 k-points) and 93 s (16×16×16 k-mesh) on 16 vCPUs (AMD EPYC).", "r²SCAN single point (6 atoms, 10×10×10 k-mesh, spin-polarised): 38 s on 16 vCPUs (AMD EPYC).", "Together these used 50 vCPU-minutes."]}}